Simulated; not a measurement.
{"formula": "Ga4SnS7", "space_group": "Pc", "property": "point defect", "of": {"defect": "Sn vacancy"}, "method": {"name": "r²SCAN supercell at one k-point, searched from several starting structures in PBEsol, corrected for its size, and set against HSE06's band edges", "program": "VASP 6.6.1, with our DFT code for the band edges and the permittivity, and pydefect 0.10.1 for the correction", "known_error": "This sort of defect wasn't checked systematically, but donors' levels deeper than 0.1 eV were 0.4 eV from measured ones on average, and anion vacancies' 0.6 eV, and localised holes were up to 0.8 eV too deep; formation energies were 0.5 eV off for Schottky and Frenkel pairs, nearly all in halides, and a like calculation of neutral oxygen vacancies was 0.8 eV off."}, "notes": ["Charges from +2 to −2 were calculated, in a supercell of 48 atoms whose images lie 9.7 Å apart. There, at one mean-value k-point, away from Γ, VASP relaxed 30 defect structures with PBEsol, and then, with r²SCAN, the best at each charge that the defect held. A relaxation stops, often at its first step in the second functional, once it is predicted to gain under 4 meV more in the first or 8 meV in the second, and that gain is counted. One that runs out of steps may have up to 50 meV left. The size correction (after Kumagai and Oba) uses a static permittivity of 8 to 21 by axis.", "The remaining notes are on the crystal's structure and ground state.", "The gap in r²SCAN is typically 20 to 30% too narrow, by our tests."], "caution": "Some of these results are doubtful; see the notes after them.", "values": {"host_band_gap_eV": 3.24, "stable_charges": [2, -1, -2], "further_charges_may_be_stable": true, "transition_levels": [{"charges": "+2/-1", "above_valence_band_eV": null, "below_conduction_band_eV": null}, {"charges": "-1/-2", "above_valence_band_eV": 1.25, "below_conduction_band_eV": 1.99, "kind": "hole localised at the defect"}], "formation_energy_with_fermi_level_at_valence_band_top_eV": {"+2": 1.12, "0": 2.25, "-1": 2.69, "-2": 3.94}, "formation_energy_with_fermi_level_in_mid_gap_eV": 0.7, "growth_for_these_energies": {"favours_the_defect": "most", "chemical_potentials_from_elements_at_0_K_eV": {"Sn": -0.91}, "in_equilibrium_with": ["solid Ga₂S₃ from the Materials Project", "solid SnS₂ from the Materials Project"]}, "opposite_growth": {"chemical_potentials_from_elements_at_0_K_eV": {"Sn": 0.0}, "in_equilibrium_with": ["elemental Sn"], "adds_to_formation_energy_eV": 0.92}, "unpaired_electrons": {"+2": 0, "-1": 1, "-2": 0}, "capture_of_a_carrier": {"charge_before": -1, "captures": "electron", "zero_phonon_line_eV": 1.99, "relaxation_energy_eV": 0.53, "mean_phonon_energy_meV": 30, "huang_rhys_factor": 18.0, "classical_barrier_to_nonradiative_capture_eV": 1.0, "emission_peak_if_radiative_eV": 1.46, "emission_width_at_300_K_eV": 0.41}}, "structure": {"cell": {"a": 7.31, "b": 6.42, "c": 12.515, "beta": 106.36}, "sites": [["Ga", "2a", 0, 0.0605, 0], ["Ga", "2a", 0.2491, 0.4251, 0.508], ["Ga", "2a", 0.3703, 0.2469, 0.2424], ["Ga", "2a", 0.5044, 0.0726, 0.0022], ["Sn", "2a", 0.8489, 0.3677, 0.1984], ["S", "2a", 0.0916, 0.0642, 0.1915], ["S", "2a", 0.2163, 0.2435, 0.9294], ["S", "2a", 0.3629, 0.4198, 0.6924], ["S", "2a", 0.4771, 0.2628, 0.4367], ["S", "2a", 0.6029, 0.0608, 0.1935], ["S", "2a", 0.7325, 0.2586, 0.9565], ["S", "2a", 0.9626, 0.2702, 0.4358]], "relaxed_in": "r²SCAN", "starting_structure": "a measured one from the Crystallography Open Database"}, "ground_state": {"method": "r²SCAN", "program": "our DFT code", "energy_above_hull_meV_per_atom": 0, "magnetic_order": "none"}, "notes_on_the_results": {"notes": ["Aligned by the mean electrostatic potential, HSE06's valence-band top lies 0.30 eV below r²SCAN's, and its conduction-band bottom 0.25 eV above r²SCAN's, whose gap is 2.69 eV with the supercell's settings. These values leave out spin–orbit coupling, which hardly changes the ground state's gap. Unless it is said below, a deep level stays put while those edges move, so its depth changes by that edge's shift.", "The level (+2/−1) isn't settled, since if the localised hole comes out too deep, it comes out too near the valence band. The crossing (+2/−2) doesn't depend on that, and lies 0.70 eV above the valence-band top. At the level (−1/−2) the hole is localised on a pair of S that were 3.60 Å apart. Its energy is taken from the orbital that it empties, in the distorted cell with that orbital filled, since r²SCAN would spread it out, and moves with the valence-band top from r²SCAN to HSE06.", "At a charge of −2, its 4 nearest S (at first 2.65 to 2.99 Å away) move by up to 0.4 Å outwards and 0.2 Å inwards. At a charge of +2, one S atom nearby moves 2.5 Å, into the empty site, and then has 2 S at 2.06 to 2.09 Å. At a charge of −1 the defect has the localised hole. It is shared by two S, which close from 3.60 to 3.22 Å and hold 44% and 22% of its orbital.", "At a charge of 0 it or the atoms near it can rearrange, but the best such structure that was found misses being stable by 0.08 eV where it comes nearest: one S atom nearby moves 1.0 Å towards the site, and then has 1 S at 2.07 Å and 1 Ga at 2.32 Å, while 2 other S atoms move 0.6 to 0.7 Å.", "At a charge of −1 the defect can capture an electron from the conduction-band bottom, which frees 1.99 eV. The atoms then move, by 5.2 amu^½ Å in mass-weighted distance, and give 0.53 eV to phonons, so the emission peaks at 1.46 eV. Of that relaxation, 0.17 eV is the correction for the cell's size, mostly for the ions' polarisation beyond it. The motion and its forces are only those within the cell. By the forces that set off that motion, the phonons' mean energy is 30 meV, and so the Huang–Rhys factor is 18. That makes the band 0.30 eV wide at half its height in the cold, and 0.41 eV at 300 K. The two states' parabolas cross 1.0 eV up, which is the classical barrier to capture without light. Any error in HSE06's gap passes into these energies. Stiff modes rule the phonons' mean energy, so the Huang–Rhys factor is a lower bound. In our tests in GaN, this method's emission peaks were 0.15 to 0.9 eV too low.", "At a charge of +2, +1 and 0 at least one starting structure didn't settle, or rearranged the whole cell, and is left out. At a charge of 0 or above, the vacancy's holes can bond the anions around it in many ways. So further starting structures brought those anions together, or moved one towards the empty site. The most promising new structures, if any, were also relaxed in r²SCAN, and count where it finds them clearly lower. A still lower one isn't ruled out.", "With the Fermi level at the conduction-band bottom, Ga on Sn's site and a distant vacancy of Ga together cost 0.8 eV less, so there this vacancy may turn into such a pair. By this method a hole also traps itself in the perfect crystal, by perhaps 0.30 eV, so no more than the rest of its depth binds it to the defect.", "These numbers aren't settled, and are only for information. Counted from the valence-band top, the runs put the level (+2/−1) at 0.52 eV.", "With the Fermi level less than 1.27 eV below the conduction-band bottom its energy is below zero, so it would form until it had pushed the Fermi level back.", "Only the nearest neighbours are listed, so longer bonds may be left out. HSE06 often makes so wide a gap too narrow, by a few tenths of an eV or, in the widest, by over 2 eV, so levels may lie further from one edge or both than is given, and one just inside the true gap may be missed. The edges' error also passes into the formation energies of charged states, and of those with a shallow or localised carrier."]}, "run_times": {"this_property": ["Our DFT code, r²SCAN single point (24 atoms, 24 k-points): 23 s on 4 vCPUs (AMD EPYC).", "Our DFT code, HSE06 single point with band energies (24 atoms, 24 k-points, bands at 2 k-points): 3.1 min on 32 vCPUs (AMD EPYC).", "Our DFT code, r²SCAN single point with band energies (24 atoms, 36 k-points, bands at 4 k-points): 13 s on 16 vCPUs (AMD EPYC).", "Our DFT code, r²SCAN DFPT Γ-point phonons, permittivity and Born charges with their ground state (24 atoms, 36 k-points, further k-points of its own for the field's response): 2.8 min on 16 vCPUs (AMD EPYC).", "pydefect, finite-size charge corrections, 32 runs: 2 to 6 s each on 4 vCPUs (AMD EPYC), summing to 95 s.", "Its runs, timed or not, include those on the perfect crystal, and any on an element, but not those behind its hull of competing phases."]}}